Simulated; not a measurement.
{"series": "The ions of ZrF₄₋ₙClₙ, in the gas", "what_changes": "the number of F ligands that Cl replaces, n", "about": "These values are gathered from the members' own records, and the series may have further members that aren't given here. A pair of members is compared in the methods that have both. The methods disagree on it if two put it in opposite orders, each by more than any stated margin, and it's otherwise too close to tell if one is within that margin. Signs are counted likewise. A percentage is null where the mean size is within the margin. Agreement between methods doesn't show that they're right.", "quantities": [{"quantity": "the vertical ionisation energy, in eV", "methods_and_checks": ["Single points in PySCF, in a triple-zeta basis with diffuse functions (quadruple zeta for CCSD(T)), on ωB97X-D3(BJ) structures, with a shared spin–orbit shift and, unless the value is vertical, zero-point energy. A member may never have been made. The check that follows covers only the members that are marked as within it. On 24 measured vertical ionisation energies of transition metals' compounds (d⁰ and d¹⁰ halides and oxides, metallocenes and two carbonyls), ωB97M-V is off by a mean of 0.22 eV (2.3%), which passes the limit of 5% that was set beforehand, as do its trends."], "members": [{"member": "ZrF4", "note": "It's within the check.", "ωB97M-V": 15.06, "PBE0-D3(BJ)": 14.48, "r²SCAN-D4": 13.85, "B2GP-PLYP-D3(BJ)": 15.05, "CCSD(T)": 15.37}, {"member": "ZrF3Cl", "note": "It's within the check.", "ωB97M-V": 12.55, "PBE0-D3(BJ)": 12.47, "r²SCAN-D4": 12.36, "B2GP-PLYP-D3(BJ)": 12.51, "CCSD(T)": 12.57}, {"member": "ZrF2Cl2", "note": "It's within the check.", "ωB97M-V": 12.24, "PBE0-D3(BJ)": 11.88, "r²SCAN-D4": 11.69, "B2GP-PLYP-D3(BJ)": 12.13, "CCSD(T)": 12.3}, {"member": "ZrFCl3", "note": "It's within the check.", "ωB97M-V": 12.05, "PBE0-D3(BJ)": 11.6, "r²SCAN-D4": 11.34, "B2GP-PLYP-D3(BJ)": 11.89, "CCSD(T)": 12.1}, {"member": "ZrCl4", "note": "It's within the check.", "ωB97M-V": 11.99, "PBE0-D3(BJ)": 11.48, "r²SCAN-D4": 11.17, "B2GP-PLYP-D3(BJ)": 11.8, "CCSD(T)": 12.01}], "agreement": {"margin": 0.05, "all methods": {"on_each_member's_sign": {"agree": 5, "disagree": 0}, "on_each_pair's_order": {"agree": 10, "disagree": 0}}, "PBE0-D3(BJ) against ωB97M-V": {"on_each_member's_sign": {"agree": 5, "disagree": 0}, "on_each_pair's_order": {"agree": 10, "disagree": 0}, "mean_difference": -0.396, "mean_absolute_difference_as_percent_of_the_mean_size": 3.1, "mean_absolute_difference_in_changes_between_members_as_percent_of_their_mean_size": 17.3}, "r²SCAN-D4 against ωB97M-V": {"on_each_member's_sign": {"agree": 5, "disagree": 0}, "on_each_pair's_order": {"agree": 10, "disagree": 0}, "mean_difference": -0.696, "mean_absolute_difference_as_percent_of_the_mean_size": 5.4, "mean_absolute_difference_in_changes_between_members_as_percent_of_their_mean_size": 34.8}, "B2GP-PLYP-D3(BJ) against ωB97M-V": {"on_each_member's_sign": {"agree": 5, "disagree": 0}, "on_each_pair's_order": {"agree": 10, "disagree": 0}, "mean_difference": -0.102, "mean_absolute_difference_as_percent_of_the_mean_size": 0.8, "mean_absolute_difference_in_changes_between_members_as_percent_of_their_mean_size": 7.2}, "CCSD(T) against ωB97M-V": {"on_each_member's_sign": {"agree": 5, "disagree": 0}, "on_each_pair's_order": {"agree": 10, "disagree": 0}, "mean_difference": 0.092, "mean_absolute_difference_as_percent_of_the_mean_size": 0.7, "mean_absolute_difference_in_changes_between_members_as_percent_of_their_mean_size": 9.3}}}, {"quantity": "the adiabatic ionisation energy, in eV", "methods_and_checks": ["Single points in PySCF, in a triple-zeta basis with diffuse functions (quadruple zeta for CCSD(T)), on ωB97X-D3(BJ) structures, with a shared spin–orbit shift and, unless the value is vertical, zero-point energy. A member may never have been made. Each ion has the lowest form that any start reached. Other isomers weren't searched for, and may lie lower. The check that follows covers only the members that are marked as within it. On 23 measured adiabatic ionisation energies of transition metals' compounds (small oxides, carbonyls, Cp compounds and three monofluorides), ωB97M-V is off by a mean of 0.22 eV (2.9%), which passes the limit of 5% that was set beforehand, as do its trends."], "members": [{"member": "ZrF4", "ωB97M-V": 13.81, "PBE0-D3(BJ)": 13.65, "r²SCAN-D4": 13.46, "B2GP-PLYP-D3(BJ)": 14.03, "CCSD(T)": 14.13}, {"member": "ZrF3Cl", "ωB97M-V": 11.86, "PBE0-D3(BJ)": 11.84, "r²SCAN-D4": 11.85, "B2GP-PLYP-D3(BJ)": 11.85, "CCSD(T)": 11.89}, {"member": "ZrF2Cl2", "ωB97M-V": 11.39, "PBE0-D3(BJ)": 11.23, "r²SCAN-D4": 11.2, "B2GP-PLYP-D3(BJ)": 11.42, "CCSD(T)": 11.52}, {"member": "ZrFCl3", "ωB97M-V": 11.35, "PBE0-D3(BJ)": 11.18, "r²SCAN-D4": 11.14, "B2GP-PLYP-D3(BJ)": 11.36, "CCSD(T)": 11.47}, {"member": "ZrCl4", "ωB97M-V": 11.3, "PBE0-D3(BJ)": 11.11, "r²SCAN-D4": 11.08, "B2GP-PLYP-D3(BJ)": 11.29, "CCSD(T)": 11.4}], "agreement": {"margin": 0.05, "all methods": {"on_each_member's_sign": {"agree": 5, "disagree": 0}, "on_each_pair's_order": {"agree": 8, "disagree": 0, "too_close_to_tell": 2}}, "PBE0-D3(BJ) against ωB97M-V": {"on_each_member's_sign": {"agree": 5, "disagree": 0}, "on_each_pair's_order": {"agree": 8, "disagree": 0, "too_close_to_tell": 2}, "mean_difference": -0.14, "mean_absolute_difference_as_percent_of_the_mean_size": 1.2, "mean_absolute_difference_in_changes_between_members_as_percent_of_their_mean_size": 6.3}, "r²SCAN-D4 against ωB97M-V": {"on_each_member's_sign": {"agree": 5, "disagree": 0}, "on_each_pair's_order": {"agree": 8, "disagree": 0, "too_close_to_tell": 2}, "mean_difference": -0.196, "mean_absolute_difference_as_percent_of_the_mean_size": 1.6, "mean_absolute_difference_in_changes_between_members_as_percent_of_their_mean_size": 12.8}, "B2GP-PLYP-D3(BJ) against ωB97M-V": {"on_each_member's_sign": {"agree": 5, "disagree": 0}, "on_each_pair's_order": {"agree": 8, "disagree": 0, "too_close_to_tell": 2}, "mean_difference": 0.048, "mean_absolute_difference_as_percent_of_the_mean_size": 0.5, "mean_absolute_difference_in_changes_between_members_as_percent_of_their_mean_size": 9.0}, "CCSD(T) against ωB97M-V": {"on_each_member's_sign": {"agree": 5, "disagree": 0}, "on_each_pair's_order": {"agree": 8, "disagree": 0, "too_close_to_tell": 2}, "mean_difference": 0.14, "mean_absolute_difference_as_percent_of_the_mean_size": 1.2, "mean_absolute_difference_in_changes_between_members_as_percent_of_their_mean_size": 11.0}}}, {"quantity": "the adiabatic electron affinity, in eV", "methods_and_checks": ["Single points in PySCF, in a triple-zeta basis with diffuse functions (quadruple zeta for CCSD(T)), on ωB97X-D3(BJ) structures, with a shared spin–orbit shift and, unless the value is vertical, zero-point energy. A member may never have been made. Each ion has the lowest form that any start reached. Other isomers weren't searched for, and may lie lower. The check that follows covers only the members that are marked as within it. On 36 measured adiabatic electron affinities of transition metals' compounds (mostly oxides and carbonyls, with only two halides), ωB97M-V is off by a mean of 0.20 eV (9.8%), which passes the limit of 12% that was set beforehand, as do its trends."], "members": [{"member": "ZrF4", "ωB97M-V": 0.55, "PBE0-D3(BJ)": 0.55, "r²SCAN-D4": 0.57, "B2GP-PLYP-D3(BJ)": 0.55, "CCSD(T)": 0.55}, {"member": "ZrF3Cl", "ωB97M-V": 0.87, "PBE0-D3(BJ)": 0.85, "r²SCAN-D4": 0.85, "B2GP-PLYP-D3(BJ)": 0.84, "CCSD(T)": 0.85}, {"member": "ZrF2Cl2", "ωB97M-V": 1.2, "PBE0-D3(BJ)": 1.14, "r²SCAN-D4": 1.12, "B2GP-PLYP-D3(BJ)": 1.12, "CCSD(T)": 1.14}, {"member": "ZrFCl3", "ωB97M-V": 1.45, "PBE0-D3(BJ)": 1.36, "r²SCAN-D4": 1.32, "B2GP-PLYP-D3(BJ)": 1.33, "CCSD(T)": 1.36}, {"member": "ZrCl4", "ωB97M-V": 1.69, "PBE0-D3(BJ)": 1.58, "r²SCAN-D4": 1.51, "B2GP-PLYP-D3(BJ)": 1.53, "CCSD(T)": 1.57}], "agreement": {"margin": 0.05, "all methods": {"on_each_member's_sign": {"agree": 5, "disagree": 0}, "on_each_pair's_order": {"agree": 10, "disagree": 0}}, "PBE0-D3(BJ) against ωB97M-V": {"on_each_member's_sign": {"agree": 5, "disagree": 0}, "on_each_pair's_order": {"agree": 10, "disagree": 0}, "mean_difference": -0.056, "mean_absolute_difference_as_percent_of_the_mean_size": 4.9, "mean_absolute_difference_in_changes_between_members_as_percent_of_their_mean_size": 10.1}, "r²SCAN-D4 against ωB97M-V": {"on_each_member's_sign": {"agree": 5, "disagree": 0}, "on_each_pair's_order": {"agree": 10, "disagree": 0}, "mean_difference": -0.078, "mean_absolute_difference_as_percent_of_the_mean_size": 7.5, "mean_absolute_difference_in_changes_between_members_as_percent_of_their_mean_size": 17.8}, "B2GP-PLYP-D3(BJ) against ωB97M-V": {"on_each_member's_sign": {"agree": 5, "disagree": 0}, "on_each_pair's_order": {"agree": 10, "disagree": 0}, "mean_difference": -0.078, "mean_absolute_difference_as_percent_of_the_mean_size": 6.8, "mean_absolute_difference_in_changes_between_members_as_percent_of_their_mean_size": 14.3}, "CCSD(T) against ωB97M-V": {"on_each_member's_sign": {"agree": 5, "disagree": 0}, "on_each_pair's_order": {"agree": 10, "disagree": 0}, "mean_difference": -0.058, "mean_absolute_difference_as_percent_of_the_mean_size": 5.0, "mean_absolute_difference_in_changes_between_members_as_percent_of_their_mean_size": 10.8}}}, {"quantity": "the peak of the total cross section for ionisation by electrons, in Å²", "methods_and_checks": ["The binary-encounter-Bethe (BEB) model, on PySCF's Hartree–Fock orbitals with its threshold moved to DFT's ionisation energy, or on G₀W₀'s levels from ωB97X-D3(BJ). Both have core potentials beyond Ne. On 1 measured peak cross section of a transition metal's compound, BEB on Hartree–Fock's levels is off by 0.30 Å² (2.0%), but that is too few to judge."], "members": [{"member": "ZrF4", "BEB on Hartree–Fock's levels": 7.57, "BEB on G₀W₀'s levels": 8.35}, {"member": "ZrF3Cl", "BEB on Hartree–Fock's levels": 8.82, "BEB on G₀W₀'s levels": 10.3}, {"member": "ZrF2Cl2", "BEB on Hartree–Fock's levels": 10.7, "BEB on G₀W₀'s levels": 12.4}, {"member": "ZrFCl3", "BEB on Hartree–Fock's levels": 12.8, "BEB on G₀W₀'s levels": 14.8}, {"member": "ZrCl4", "BEB on Hartree–Fock's levels": 15.4, "BEB on G₀W₀'s levels": 17.3}], "agreement": {"BEB on G₀W₀'s levels against BEB on Hartree–Fock's levels": {"on_each_member's_sign": {"agree": 5, "disagree": 0}, "on_each_pair's_order": {"agree": 10, "disagree": 0}, "mean_difference": 1.57, "mean_absolute_difference_as_percent_of_the_mean_size": 14.2, "mean_absolute_difference_in_changes_between_members_as_percent_of_their_mean_size": 14.6}}}, {"quantity": "the mean static electronic polarisability, in Å³", "methods_and_checks": ["ωB97M-V without its VV10 term, in PySCF, with all electrons in x2c-TZVPPall and diffuse functions. The polarisability is the electronic part alone, from the dipole in small static fields. The check that follows covers only the members that are marked as within it. On 16 measured polarisabilities (of hydrides, halides, three metallocenes and OsO4), ωB97M-V is off by a mean of 0.31 Å³ (3.6%), which passes the limit of 6% that was set beforehand, as do its trends."], "members": [{"member": "ZrF4", "ωB97M-V": 5.2}, {"member": "ZrF3Cl", "ωB97M-V": 7.44}, {"member": "ZrF2Cl2", "ωB97M-V": 9.7}, {"member": "ZrFCl3", "ωB97M-V": 12.0}, {"member": "ZrCl4", "ωB97M-V": 14.3}]}]}